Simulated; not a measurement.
{"formula": "EuPdSi", "space_group": "P2_13", "property": "a calculation that gave no result", "of": {"calculation": "the Boltzmann equation for a magnet"}, "method": {"name": "An attempt at harmonic phonons and their coupling to each spin's electrons by linear response in PBEsol, without spin–orbit coupling, and then at the Boltzmann equation", "program": "dft"}, "notes": ["The remaining notes are on the crystal's structure and ground state.", "r²SCAN puts Eu's filled 4f levels too high, which narrows the gap of a compound of divalent Eu or closes it, and its volume can be 5% too small.", "r²SCAN can choose the wrong magnetic order in a metal."], "caution": "The crystal's structure or ground state is in some doubt; see the notes after the results.", "structure": {"cell": {"a": 6.425}, "sites": [["Eu", "4a", 0.1241, 0.1241, 0.1241], ["Pd", "4a", 0.4135, 0.4135, 0.4135], ["Si", "4a", 0.8313, 0.8313, 0.8313]], "relaxed_in": "r²SCAN", "starting_structure": "a calculated one from the Materials Project"}, "ground_state": {"method": "r²SCAN", "program": "dft", "energy_above_hull_meV_per_atom": 0, "magnetic_order": "ferromagnetic", "kind_of_order_is_decided_in_this_method": false}, "notes_on_the_results": {"notes": ["No value is given. The calculation needed more memory than a run is given here. For the linear response, the crystal was first relaxed again in PBEsol, where its volume is 3.4% smaller. The moments within its atoms' spheres are 2% below the ground state's, and its net moment is 6.91 μB per formula unit, against the ground state's 6.97. PBEsol treats the f electrons of Eu as ordinary band electrons, which is wrong where they are nearly localised.", "The remaining notes are on the crystal's structure and ground state.", "The magnetic order is undecided, since the lowest states are too close to rank with confidence."]}, "run_times": {"this_calculation": ["PBEsol single point, 2 runs (12 atoms, spin-polarised): 6 s (32 k-points) and 23 s (432 k-points) on 4 vCPUs (AMD EPYC).", "PBEsol relaxation (12 atoms, 128 k-points, spin-polarised, 5 steps): 14 s on 16 vCPUs (Intel Xeon).", "PBEsol DFPT electron–phonon coupling with its ground state and Boltzmann resistivity, out of memory (12 atoms, 6×6×6 k-mesh, 2×2×2 q-mesh, spin-polarised): 18 min on 60 vCPUs (AMD EPYC).", "Together these used 18 vCPU-hours."]}}